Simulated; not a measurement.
{"material": "amorphous SiO₂/largely crystalline HfO₂ with an oxide layer of 75% Po and 25% Ra", "family": "dipole layers between amorphous silica and largely crystalline hafnia", "design": {"dopant": "Ra", "codopant": "Po", "share": 75}, "added_cations_1e14_per_cm2": {"Po": 5.44, "Ra": 1.81}, "method": "Learned potentials made this structure. NEP89 quenched the two films, and PET-MAD relaxed them, and then, with every mass set to 25 u, melted the middle of the stack at 5000 K, held it at 3200 K for 4.5 ps, cooled it to 1400 K in 9 ps and then to 100 K, and relaxed it. r²SCAN at 500 eV (PAW, Γ point, dipole correction) then relaxed it for up to 12 steps, towards 0.12 eV/Å. Atoms tagged 0 stayed where the potentials put them, and those tagged 2 moved as one body. The undoped stacks' and crystalline oxides' values were calculated beforehand in the DFT code, with the same PAW files. A threshold shift is the vacuum step of a blank, which is the same stack with a layer of HfO₂, less this stack's.", "check_against_measurements": "This method missed its check: for six elements, differences between mean shifts were 0.32 V off, where 0.25 was allowed and predicting no change gives 0.44. That supports a large change's direction, and not its size. The other quantities are unchecked. No measured shift was compared for Po. No measured shift was compared for Ra.", "limits": "There is no silicon channel, gate metal or fixed charge, and the layer was put at the interface by hand. The potentials have no explicit long-range electrostatics. PET-MAD's energies favour large dipoles more than r²SCAN's do, so it probably exaggerates differences between layers. The slab's free faces can set its gap. The melt's height is fixed by an assumed volume for each oxide, which the added thickness mostly repeats.", "note": "This is one small glass. Its step scatters from glass to glass by 0.6 to 1.2 V, depending on the layer, so only the mean of many is a prediction. A state's shares are as the DFT code divides it among the atoms, and another division would give other shares.", "zero_of_the_shifts": "The blank only adds HfO₂ to HfO₂, which should shift nothing, yet its vacuum step lies 0.26 ± 0.05 V from that of the stack with no layer, for an unknown cause. So the zero of these shifts is unsure by about that much, and those from the blank were mostly more negative than the measured ones.", "threshold_shift_of_all_cells_V": {"mean": -1.266, "standard_error": 0.074, "cells": 126, "mean_from_the_stack_with_no_layer": -0.997}, "r2SCAN": {"vacuum_step_hafnia_less_silica_eV": -0.488, "slab_gap_eV": 2.911, "highest_filled_state_shares": {"Si": 0.0, "O": 0.94, "Hf": 0.05, "Po": 0.0, "Ra": 0.01}, "lowest_empty_state_shares": {"Si": 0.01, "O": 0.47, "Hf": 0.09, "Po": 0.43, "Ra": 0.0}, "threshold_shift_V": -1.594, "largest_force_left_eV_per_angstrom": 0.076, "dopants": {"Po": {"effective_coordination_number": 3.97, "oxygen_bond_angstrom": 2.097, "share_of_its_oxygens_on_Si": 0.54, "share_of_its_oxygens_on_Hf": 0.46}, "Ra": {"effective_coordination_number": 6.42, "oxygen_bond_angstrom": 2.764, "share_of_its_oxygens_on_Si": 0.15, "share_of_its_oxygens_on_Hf": 0.85}}, "Si_O_Si_bridges": 40, "oxygens_on_one_Si": 16, "O_O_bonds": 0}, "structure_from_the_learned_potentials": {"cell_angstrom": [10.5, 10.5, 30.0], "elements": "Si Si Si O O Si O Si O O O O O Si O Si O Si O O O Si O O Si O O O O O Si Si Si O Si Si O Si O O O O Si O Si O O O O O Si Si O O O Si Si O O O Si O O Si O O O O O O O O Hf O O O Hf O O O O O O O O O O O Hf Hf O O O O Hf O Hf Hf Hf Hf Hf O O O O Hf O Hf O Hf Hf O O O O Hf O O Hf O Hf Hf Hf O O Hf Hf O Hf Hf O O O O Hf O O O O O O O O O O O O Po Ra Ra O Po O O O O Po O O O O Po Po O Po O", "tags": "1000001001111010101000100000111111001100000110100011111111101111011010001222122122122221111112211121212112121222112111222112211122122121112212211111111111111111111111", "positions_angstrom": [[10.031, 8.525, 14.608], [4.351, 6.326, 8.912], [2.448, 8.462, 8.063], [2.838, 4.144, 6.223], [7.627, 9.33, 5.366], [5.653, 1.527, 7.813], [5.18, 0.775, 9.126], [7.677, 0.293, 6.06], [6.146, 0.677, 6.493], [6.212, 4.976, 11.616], [8.589, 9.736, 11.694], [6.359, 7.798, 11.615], [8.76, 1.067, 13.472], [7.079, 5.138, 6.166], [0.503, 0.253, 11.038], [1.261, 4.443, 6.473], [0.265, 6.26, 10.323], [0.442, 7.311, 6.414], [4.501, 9.684, 10.978], [1.574, 8.473, 6.68], [0.241, 3.421, 5.672], [9.214, 2.897, 5.988], [2.06, 4.488, 13.651], [8.537, 1.519, 5.329], [8.112, 7.9, 5.996], [5.745, 7.101, 8.754], [7.882, 7.853, 7.617], [10.353, 6.924, 7.865], [1.729, 2.203, 12.287], [2.769, 1.065, 10.191], [0.118, 7.552, 9.352], [1.381, 1.622, 10.826], [9.562, 10.197, 10.512], [2.798, 0.864, 16.396], [7.291, 6.694, 8.606], [4.309, 4.074, 6.902], [6.412, 10.072, 13.024], [8.038, 10.15, 13.127], [3.362, 9.729, 8.411], [4.557, 2.524, 7.214], [8.149, 4.062, 5.604], [8.451, 0.153, 7.478], [8.473, 1.536, 8.346], [9.661, 8.824, 9.673], [3.912, 0.034, 9.715], [7.405, 5.312, 7.758], [1.552, 8.317, 9.401], [3.285, 7.091, 7.978], [7.002, 2.208, 8.416], [9.685, 7.836, 5.561], [5.456, 8.968, 12.176], [2.776, 3.203, 12.972], [8.169, 6.448, 9.894], [4.021, 6.106, 10.524], [3.889, 3.713, 11.886], [2.423, 1.072, 14.842], [9.72, 1.708, 14.621], [8.95, 1.011, 9.785], [3.338, 2.293, 14.218], [4.376, 4.826, 8.336], [4.616, 5.193, 11.741], [0.335, 8.953, 13.317], [4.274, 5.772, 13.273], [2.728, 5.959, 13.906], [0.984, 4.418, 8.093], [7.601, 3.846, 19.538], [4.288, 8.467, 13.182], [9.368, 2.627, 7.586], [8.488, 9.062, 14.309], [7.318, 6.586, 5.431], [1.026, 5.926, 5.836], [5.529, 4.662, 5.976], [9.028, 8.239, 19.522], [3.861, 6.397, 22.848], [6.348, 1.151, 24.607], [3.861, 9.896, 22.85], [6.157, 6.541, 20.382], [6.391, 6.397, 22.651], [1.144, 6.393, 22.672], [9.186, 10.144, 18.44], [6.348, 4.648, 24.605], [3.549, 1.143, 24.668], [4.916, 1.284, 21.143], [8.788, 8.145, 24.671], [1.103, 4.644, 24.628], [6.348, 8.153, 24.6], [9.118, 2.89, 22.856], [2.566, 4.224, 20.454], [1.018, 2.746, 20.36], [6.192, 2.819, 20.594], [10.118, 2.963, 18.957], [5.34, 4.753, 20.996], [8.167, 6.41, 20.047], [6.39, 9.904, 22.647], [2.4, 6.394, 24.251], [5.111, 2.81, 18.905], [1.674, 6.06, 20.53], [8.957, 4.954, 15.31], [10.236, 1.142, 23.151], [3.522, 10.221, 17.918], [7.641, 9.895, 24.235], [5.199, 8.166, 21.061], [1.145, 9.895, 22.67], [2.248, 2.215, 18.791], [9.922, 6.903, 15.005], [2.4, 2.893, 24.251], [7.448, 5.499, 14.109], [10.233, 4.642, 23.153], [0.166, 6.551, 19.214], [7.641, 6.395, 24.238], [2.4, 9.894, 24.252], [9.117, 9.893, 22.854], [10.36, 8.475, 20.986], [2.476, 7.784, 20.706], [6.393, 2.893, 22.648], [3.461, 3.739, 18.636], [10.472, 4.628, 20.948], [0.548, 0.926, 20.902], [7.641, 2.891, 24.237], [3.548, 8.144, 24.667], [4.979, 4.647, 23.132], [3.941, 6.516, 17.168], [9.279, 4.772, 19.259], [1.145, 2.888, 22.669], [3.864, 2.896, 22.852], [1.686, 9.598, 20.641], [5.725, 10.096, 20.304], [5.485, 10.428, 18.186], [4.978, 8.148, 23.129], [4.98, 1.146, 23.131], [7.368, 4.231, 16.333], [1.104, 8.146, 24.628], [8.787, 4.641, 24.669], [9.908, 5.105, 17.146], [10.234, 8.145, 23.153], [5.524, 6.465, 15.77], [3.843, 8.497, 17.083], [1.438, 9.516, 18.511], [1.104, 1.146, 24.628], [8.79, 1.141, 24.67], [3.534, 10.103, 19.91], [9.118, 6.394, 22.859], [3.547, 4.646, 24.666], [7.168, 1.088, 20.142], [7.153, 8.736, 19.575], [2.545, 5.746, 18.432], [1.943, 6.96, 12.93], [0.473, 6.94, 17.139], [6.758, 8.562, 16.575], [7.381, 1.843, 17.738], [9.59, 3.305, 14.571], [0.203, 0.348, 17.38], [0.189, 9.154, 15.994], [0.812, 1.39, 14.734], [5.375, 6.494, 18.569], [9.115, 1.031, 15.972], [9.962, 4.452, 9.604], [2.696, 10.201, 14.078], [0.618, 2.786, 10.063], [9.058, 4.487, 11.569], [2.69, 6.373, 15.444], [5.688, 4.594, 15.152], [7.873, 6.158, 11.971], [4.249, 4.378, 16.79], [2.325, 8.927, 12.532], [9.084, 7.614, 17.557]]}, "structure_after_r2SCAN": {"cell_angstrom": [10.5, 10.5, 30.0], "elements": "Si Si Si O O Si O Si O O O O O Si O Si O Si O O O Si O O Si O O O O O Si Si Si O Si Si O Si O O O O Si O Si O O O O O Si Si O O O Si Si O O O Si O O Si O O O O O O O O Hf O O O Hf O O O O O O O O O O O Hf Hf O O O O Hf O Hf Hf Hf Hf Hf O O O O Hf O Hf O Hf Hf O O O O Hf O O Hf O Hf Hf Hf O O Hf Hf O Hf Hf O O O O Hf O O O O O O O O O O O O Po Ra Ra O Po O O O O Po O O O O Po Po O Po O", "tags": "1000001001111010101000100000111111001100000110100011111111101111011010001222122122122221111112211121212112121222112111222112211122122121112212211111111111111111111111", "positions_angstrom": [[9.86, 8.7, 14.792], [4.351, 6.326, 8.912], [2.448, 8.462, 8.063], [2.838, 4.144, 6.223], [7.627, 9.33, 5.366], [5.653, 1.527, 7.813], [5.162, 0.782, 9.124], [7.677, 0.293, 6.06], [6.146, 0.677, 6.493], [6.131, 5.022, 11.651], [8.593, 9.834, 11.785], [6.253, 7.875, 11.737], [8.628, 1.218, 13.563], [7.079, 5.138, 6.166], [0.492, 0.305, 11.053], [1.261, 4.443, 6.473], [0.275, 6.277, 10.335], [0.442, 7.311, 6.414], [4.389, 9.749, 11.007], [1.574, 8.473, 6.68], [0.241, 3.421, 5.672], [9.214, 2.897, 5.988], [1.919, 4.622, 13.546], [8.537, 1.519, 5.329], [8.112, 7.9, 5.996], [5.745, 7.101, 8.754], [7.882, 7.853, 7.617], [10.353, 6.924, 7.865], [1.8, 2.146, 12.335], [2.714, 1.138, 10.103], [0.106, 7.567, 9.362], [1.375, 1.675, 10.852], [9.547, 10.229, 10.565], [2.52, 1.106, 16.62], [7.291, 6.694, 8.606], [4.309, 4.074, 6.902], [6.336, 10.241, 12.971], [7.952, 10.285, 13.181], [3.362, 9.729, 8.411], [4.557, 2.524, 7.214], [8.149, 4.062, 5.604], [8.451, 0.153, 7.478], [8.473, 1.536, 8.346], [9.652, 8.831, 9.756], [3.867, 0.073, 9.708], [7.405, 5.312, 7.758], [1.533, 8.338, 9.385], [3.285, 7.091, 7.978], [7.002, 2.208, 8.416], [9.685, 7.836, 5.561], [5.36, 9.087, 12.23], [2.691, 3.281, 13.052], [8.142, 6.492, 9.912], [3.976, 6.107, 10.512], [3.852, 3.758, 11.998], [2.215, 1.256, 15.048], [9.533, 1.906, 14.744], [8.948, 1.026, 9.787], [3.147, 2.474, 14.409], [4.376, 4.826, 8.336], [4.533, 5.252, 11.792], [0.239, 9.133, 13.54], [4.155, 5.908, 13.271], [2.61, 6.074, 13.916], [0.984, 4.418, 8.093], [7.436, 3.923, 19.698], [4.198, 8.682, 13.281], [9.368, 2.627, 7.586], [8.323, 9.218, 14.402], [7.318, 6.586, 5.431], [1.026, 5.926, 5.836], [5.529, 4.662, 5.976], [8.769, 8.348, 19.713], [3.649, 6.557, 23.068], [6.136, 1.311, 24.827], [3.649, 10.056, 23.07], [5.924, 6.718, 20.586], [6.178, 6.557, 22.87], [0.931, 6.553, 22.891], [8.815, 10.285, 18.557], [6.135, 4.808, 24.824], [3.336, 1.303, 24.888], [4.696, 1.452, 21.353], [8.576, 8.305, 24.89], [0.89, 4.804, 24.847], [6.136, 8.314, 24.82], [8.905, 3.05, 23.076], [2.359, 4.465, 20.614], [0.846, 2.909, 20.579], [6.008, 2.958, 20.806], [10.009, 3.122, 19.128], [5.155, 4.913, 21.203], [7.94, 6.517, 20.21], [6.178, 10.064, 22.866], [2.188, 6.554, 24.471], [4.888, 3.024, 19.142], [1.409, 6.248, 20.795], [8.792, 5.159, 15.424], [10.023, 1.302, 23.37], [3.176, 10.413, 18.166], [7.429, 10.055, 24.455], [4.952, 8.323, 21.276], [0.932, 10.055, 22.89], [2.121, 2.356, 19.05], [9.756, 7.077, 15.151], [2.187, 3.053, 24.47], [7.341, 5.649, 14.14], [10.02, 4.802, 23.373], [-0.051, 6.709, 19.41], [7.428, 6.555, 24.457], [2.187, 10.054, 24.471], [8.905, 10.053, 23.074], [10.096, 8.612, 21.188], [2.222, 7.951, 20.896], [6.18, 3.053, 22.868], [3.258, 3.939, 18.824], [10.245, 4.77, 21.153], [0.314, 1.102, 21.102], [7.428, 3.051, 24.457], [3.336, 8.304, 24.887], [4.767, 4.807, 23.351], [3.721, 6.716, 17.308], [9.078, 4.874, 19.438], [0.933, 3.048, 22.888], [3.651, 3.056, 23.072], [1.413, 9.767, 20.866], [5.461, 10.257, 20.491], [5.14, 10.568, 18.395], [4.766, 8.308, 23.349], [4.768, 1.306, 23.35], [7.203, 4.488, 16.472], [0.892, 8.306, 24.848], [8.574, 4.801, 24.888], [9.737, 5.262, 17.29], [10.021, 8.304, 23.373], [5.381, 6.718, 15.941], [3.411, 8.663, 17.313], [1.097, 9.725, 18.743], [0.892, 1.306, 24.848], [8.578, 1.301, 24.889], [3.237, 10.285, 20.15], [8.906, 6.554, 23.078], [3.335, 4.806, 24.886], [6.904, 1.212, 20.276], [6.886, 8.819, 19.781], [2.248, 5.905, 18.449], [1.853, 7.185, 13.036], [0.27, 7.062, 17.379], [6.568, 8.849, 16.884], [6.971, 2.029, 17.813], [9.42, 3.511, 14.658], [-0.15, 0.51, 17.589], [-0.066, 9.366, 16.183], [0.624, 1.563, 14.81], [5.062, 6.648, 18.784], [8.898, 1.313, 16.113], [9.945, 4.505, 9.656], [2.594, 10.346, 14.378], [0.596, 2.899, 10.206], [8.976, 4.54, 11.576], [2.611, 6.381, 15.48], [5.51, 4.853, 15.372], [7.762, 6.185, 12.019], [4.15, 4.532, 16.958], [2.221, 9.162, 12.782], [8.883, 7.759, 17.746]]}, "run_times": ["melt and quench of 2 cells with the learned potential PET-MAD, 64 runs (166 atoms): 2,063 to 6,003 s each on 4 vCPUs (AMD EPYC, Intel Xeon).", "r²SCAN relaxation, 128 runs (166 atoms): 557 to 3,109 s each on 16 vCPUs (AMD EPYC, Intel Xeon).", "HSE06 single point, 4 runs (166 atoms): 847 to 1,569 s each on 16 vCPUs (AMD EPYC, Intel Xeon)."]}